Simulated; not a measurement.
{"title": "an adsorbed CoCl taking Cl from the terrace, and leaving as CoCl₂, on Co(0001) with 1 Cl on the cell's terrace", "sort": "a metal adatom's uptake of a ligand, and its desorption", "process": "chemical etching, by neutral molecules or atoms in a vacuum, with no ions, light or solvent", "equation": "*CoCl + *Cl → CoCl₂(g)", "notation": "A star marks an atom or group that is bound to the metal, and (g) one molecule in the gas. The adatom is written with every ligand that touches it, whether or not that also touches the terrace.", "surface": "Co(0001), with one Co adatom as *CoCl, and 1 further Cl on the terrace in each cell (1.2 per nm²). A learned potential relaxed 240 arrangements, and DFT 3 of the lowest that have just those ligands on the adatom, a further Cl near it and a whole terrace. The lowest that kept those ligands and the terrace in DFT is used, and another form may be lower.", "series": [{"series": "A metal's adatom takes a ligand from the terrace and desorbs (the element that it takes: Cl; the atoms of that element that it already has: 1; its other ligands, which are O atoms: 0; the atoms of that element on the cell's terrace: 1)", "what_changes": "the metal and its face", "here": "Co on Co(0001)"}, {"series": "A metal's adatom takes a ligand from the terrace and desorbs (the metal and its face: Co on Co(0001); the atoms of that element that it already has: 1; its other ligands, which are O atoms: 0; the atoms of that element on the cell's terrace: 1)", "what_changes": "the element that it takes", "here": "Cl"}, {"series": "A metal's adatom takes a ligand from the terrace and desorbs (the metal and its face: Co on Co(0001); the element that it takes: Cl; its other ligands, which are O atoms: 0; the atoms of that element on the cell's terrace: 1)", "what_changes": "the atoms of that element that it already has", "here": 1}, {"series": "A metal's adatom takes a ligand from the terrace and desorbs (the metal and its face: Co on Co(0001); the element that it takes: Cl; the atoms of that element that it already has: 1; its other ligands, which are O atoms: 0)", "what_changes": "the atoms of that element on the cell's terrace", "here": 1}], "method": {"slab": "The slab was cut from the bulk crystal, with 4 atomic layers. The lowest 2 are held at the bulk's places. For this record DFT relaxed all but the 32 held atoms of the slab's 67 (Co₆₅Cl₂), in a periodic cell of 9.85 by 9.85 Å at 120° (0.84 nm²) that is 22.5 Å high.", "dft": "Plane-wave PAW DFT, with a cutoff of 510 eV (around which the plane waves fade out), a 3×3 mesh of k-points shifted from Γ by 0.5 and 0.5 of a step, Gaussian smearing of 0.2 eV and a dipole correction. Each gas is one molecule in a box, at the same cutoff. Structures were converged on r²SCAN+rVV10's own forces, to 0.03 eV/Å unless a doubt says otherwise, by our optimiser, in which a learned potential only chooses the next point. Each energy is then a single point with a search for lower electronic states, magnetic ones included. That search keeps the metal's magnetic order.", "search": "Paths were searched with the potential PET-OMat (PET-OMat-S 1.0, learned from PBE with spin), with D3(BJ) added. From 2 choices of reacting atoms it relaxed 111 poses with the bonds half made, tried to climb from 6 of them to saddles, and drove the bonds from 10 other starts, and found 14 paths, repeats included. The choices were of these sorts: with Cl pulled along the terrace; with Cl pulled off the terrace. 5 of the lowest paths were then tried in DFT. The record gives the lowest, preferring those without side reactions. Each saddle has a negative curvature in DFT, and was followed down on both sides. A lower path, or another reaction altogether, may exist. Beside those counts, a second search from 24 new starts, with another learned potential, offered DFT two further paths. The path leaves out a move of over 1 Å on the terrace. So a learned potential tried 260 hops, turns and uptakes, in search of a whole route, with any minima that the terrace's symmetry or an exchange of like atoms relates taken as one. DFT sized 1 route, by a few steps of relaxation at new minima, and across the proposed modes of new saddles.", "zero_point_terms": "They are harmonic, from the vibrations of 9 atoms at and around the reacting bonds, with all the others held.", "warnings": "The optimiser's points go through the program's interface for dynamics, which can warn of a trajectory's energy whenever the search jumps to an unrelated structure. A real change of electronic state at a given structure shows against its single point, and is then listed as a doubt."}, "known_errors": ["This sort of step hasn't been checked against measurements. In a related check of 14 measured bonds of H, O, Cl and I atoms to metals, r²SCAN+rVV10 overbound by a mean 12% (28% in the four with a halogen), where RPBE erred by 5%.", "In 25 such steps whose site and path were searched again, from other seeds and harder, the barrier moved by a mean 0.09 eV (16%). It fell by 0.1 to 0.2 eV in four, and rose by 0.1 to 0.5 eV in six. ", "Energies are electronic ones, extrapolated to no smearing, with no zero-point, thermal or entropy terms and no spin–orbit coupling. They hold for this slab and coverage, and the slab's size wasn't varied for this case.", "The adatom stands for one that a step edge, an ion or earlier etching has supplied, and the cost of making it isn't included. Real metals often etch through a thicker reacted layer, or as dimers and trimers, which weren't calculated."], "doubts": ["The leaving molecule has an open shell, for which semilocal DFT without spin–orbit coupling is less sure. That bears only on the energies to the gas."], "reacting_bonds": {"mechanism_searched": "The adatom binds one more Cl, which may also stay bound to the terrace. The path ends at the adsorbed CoCl₂, if that has a minimum, and the desorption is then given only as an energy.", "bonds_to_form": ["Co65–Cl67"], "bonds_free_to_break_or_stay": ["Co51–Cl67", "Co52–Cl67"]}, "outcome": "One saddle was found on the path. The step's largest rise is from the surface before the step to the products apart. The barrier counts from before a move of 2.0 Å to the path's start, whose own saddle wasn't located. At the path's end the new ligand is on 2 terrace atoms.", "values": [{"quantity": "barrier", "definition": "The energy of the saddle less that of the surface before the step. The path itself starts 0.07 eV above the latter, and no saddle between those two was converged.", "eV": {"r²SCAN+rVV10": 0.32, "rev-vdW-DF2": 0.38, "RPBE": 0.55}, "agreement": "The slab's 2 methods with dispersion span 0.06 eV, or 19% of r²SCAN+rVV10's value.", "zero_point_term_to_add_eV": {"r²SCAN+rVV10": -0.02}}, {"quantity": "reverse barrier", "definition": "The energy of the saddle less that of the path's end.", "eV": {"r²SCAN+rVV10": 0.21, "rev-vdW-DF2": 0.31, "RPBE": 0.32}, "agreement": "The slab's 2 methods with dispersion span 0.10 eV, or 48% of r²SCAN+rVV10's value.", "zero_point_term_to_add_eV": {"r²SCAN+rVV10": -0.01}}, {"quantity": "largest rise", "definition": "Each method's own largest rise from one state to a later one, between the reactants and the products, among the states that it calculated. In r²SCAN+rVV10 it's from the surface before the step to the products apart.", "eV": {"r²SCAN+rVV10": 3.28, "rev-vdW-DF2": 3.3, "RPBE": 2.14}, "agreement": "The slab's 2 methods with dispersion span 0.02 eV, or 1% of r²SCAN+rVV10's value.", "zero_point_term_to_add_eV": {"r²SCAN+rVV10": -0.03}}, {"quantity": "reaction energy", "definition": "The energy of the products apart less that of the surface before the step. It's negative where the step releases energy. The surface after was relaxed from this path's end, and may not be in its lowest form.", "eV": {"r²SCAN+rVV10": 3.28, "rev-vdW-DF2": 3.3, "RPBE": 2.14}, "agreement": "The slab's 2 methods with dispersion agree on the sign, and span 0.02 eV, or 1% of r²SCAN+rVV10's value. RPBE, without dispersion, has the same sign as r²SCAN+rVV10.", "zero_point_term_to_add_eV": {"r²SCAN+rVV10": -0.03}}, {"quantity": "reaction energy before anything leaves", "definition": "The energy of the path's end less that of the surface before the step. The path's end may not be the adsorbed product's lowest form.", "eV": {"r²SCAN+rVV10": 0.1, "rev-vdW-DF2": 0.07}, "zero_point_term_to_add_eV": {"r²SCAN+rVV10": -0.01}}, {"quantity": "desorption energy of what leaves", "definition": "The energy of the products apart less that of the path's end. It includes the surface's relaxation afterwards, and no barrier to it was searched for. The path's end may not be the adsorbed product's lowest form.", "eV": {"r²SCAN+rVV10": 3.18, "rev-vdW-DF2": 3.23, "RPBE": 1.91}, "agreement": "The slab's 2 methods with dispersion agree on the sign, and span 0.05 eV, or 2% of r²SCAN+rVV10's value. RPBE, without dispersion, has the same sign as r²SCAN+rVV10.", "zero_point_term_to_add_eV": {"r²SCAN+rVV10": -0.02}}], "rate_constants": {"about": "log₁₀ of rates in s⁻¹ over one saddle at one site, by harmonic transition-state theory. Each takes its method's energies, and r²SCAN+rVV10's quantum vibrations of the atoms that the zero-point terms cover, with those under 50 cm⁻¹ raised to that. The spread is that of the methods with dispersion. It isn't the whole error, since tunnelling, other paths, anharmonic motion and the other atoms' entropy are left out. None is given where a barrier is too low for the theory, or from a molecule that the method binds by under 3kT. They haven't been checked against measurements, and aren't rates of growth or etching.", "tables": [{"of": "From the surface before the step over the saddle. The products lie above this saddle, so the whole step can be far slower.", "rates": [{"celsius": 25, "log10_per_second": {"r²SCAN+rVV10": 7.6, "rev-vdW-DF2": 6.6, "RPBE": 3.6}, "spread_in_decades": 1.0}, {"celsius": 250, "log10_per_second": {"r²SCAN+rVV10": 9.8, "rev-vdW-DF2": 9.3, "RPBE": 7.5}, "spread_in_decades": 0.5}, {"celsius": 600, "log10_per_second": {"r²SCAN+rVV10": 11.0, "rev-vdW-DF2": 10.7, "RPBE": 9.7}, "spread_in_decades": 0.3}]}, {"of": "Backwards from the path's end over the saddle.", "rates": [{"celsius": 25, "log10_per_second": {"r²SCAN+rVV10": 9.1, "rev-vdW-DF2": 7.5, "RPBE": 7.3}, "spread_in_decades": 1.6}, {"celsius": 250, "log10_per_second": {"r²SCAN+rVV10": 10.6, "rev-vdW-DF2": 9.7, "RPBE": 9.6}, "spread_in_decades": 0.9}, {"celsius": 600, "log10_per_second": {"r²SCAN+rVV10": 11.4, "rev-vdW-DF2": 10.9, "RPBE": 10.8}, "spread_in_decades": 0.5}]}]}, "notes": ["A separate search found no form of the adsorbed product that lies more than 0.05 eV below the path's end in r²SCAN+rVV10."], "states": {"about": "All of these are r²SCAN+rVV10's, unless a key names another method. An atom's number is its place in the cell, and a bonded neighbour is any atom within about 1.3 times the sum of the covalent radii, which at a saddle can be a mere contact. Energies count from the surface before the step, with any arriving gas far away. An imaginary wavenumber is from DFT's curvature along a direction that the optimiser's model gave, so its size is a lower limit. Atoms' moments are Hirshfeld's. Where a molecule has no bound empty level, its LUMO is a state of its box. A d band's centre is taken from 10 eV below the Fermi level to 5 eV above. The dipole is the whole cell's, and is positive where its positive end is on top.", "in_order": [{"state": "the surface before the step", "is": "a minimum", "energy_eV": 0.0, "lengths_Å": {"Co65–Cl67": 4.2, "Co51–Cl67": 2.32, "Co52–Cl67": 2.32}, "bonded_neighbours_Å": {"Co51": "Cl67 2.32, 9 Co at 2.42 to 2.58", "Co52": "Cl67 2.32, 9 Co at 2.42 to 2.57", "Co65": "Cl66 2.09, Co58 2.27, Co59 2.28, Co54 2.34", "Cl67": "Co51 2.32, Co52 2.32, Co63 2.34"}, "bader_charges_e": {"Co51": 0.14, "Co52": 0.14, "Co65": 0.47, "Cl67": -0.54}, "moments_muB": {"cell": 117.41, "Co51": 1.79, "Co52": 1.79, "Co65": 2.22, "Cl67": 0.09}, "work_function_eV": 5.92, "d_band_centres_from_the_fermi_level_eV": {"Co51": -1.82, "Co52": -1.81, "Co65": -2.0}, "cell's_moment_by_method_muB": {"r²SCAN+rVV10": 117.4, "rev-vdW-DF2": 108.6, "RPBE": 109.7}, "dipole_e_Å": -0.36}, {"state": "the path's start", "is": "a minimum", "energy_eV": 0.07, "lengths_Å": {"Co65–Cl67": 3.76, "Co51–Cl67": 2.33, "Co52–Cl67": 2.33}, "other_bonds_since_the_reactants": "Co54–Cl66 and Co63–Co65 formed"}, {"state": "the saddle", "is": "a saddle", "energy_eV": 0.32, "lengths_Å": {"Co65–Cl67": 2.76, "Co51–Cl67": 2.47, "Co52–Cl67": 2.47}, "angles_deg": {"Co51–Cl67–Co65": 108, "Co52–Cl67–Co65": 108}, "imaginary_wavenumber_per_cm": 58, "bonded_neighbours_Å": {"Co51": "9 Co at 2.43 to 2.53, Cl67 2.47", "Co52": "9 Co at 2.44 to 2.53, Cl67 2.47", "Co65": "Cl66 2.20, Co63 2.32, Co59 2.33, Co58 2.33", "Cl67": "Co63 2.35, Co52 2.47, Co51 2.47"}, "bader_charges_e": {"Co51": 0.11, "Co52": 0.11, "Co65": 0.5, "Cl67": -0.59}, "moments_muB": {"cell": 117.57, "Co51": 1.81, "Co52": 1.81, "Co65": 2.15, "Cl67": 0.09}, "work_function_eV": 4.89, "dipole_e_Å": 0.12, "other_bonds_since_the_reactants": "Co54–Cl66 and Co63–Co65 formed, and Co54–Co65 parted"}, {"state": "the path's end", "is": "a minimum", "energy_eV": 0.1, "lengths_Å": {"Co65–Cl67": 2.28, "Co51–Cl67": 3.2, "Co52–Cl67": 4.0}, "bonded_neighbours_Å": {"Co51": "9 Co at 2.37 to 2.50", "Co52": "9 Co at 2.37 to 2.49", "Co65": "Cl66 2.19, Cl67 2.28, Co58 2.29, Co59 2.31, Co63 2.62, Co54 2.70", "Cl67": "Co65 2.28, Co63 2.36, Co62 2.52"}, "bader_charges_e": {"Co51": 0.01, "Co52": -0.02, "Co65": 0.56, "Cl67": -0.57}, "moments_muB": {"cell": 117.55, "Co51": 1.83, "Co52": 1.82, "Co65": 2.08, "Cl67": 0.09}, "work_function_eV": 4.92, "dipole_e_Å": 0.11, "other_bonds_since_the_reactants": "Co54–Cl66 and Co62–Cl67 formed"}, {"state": "the surface after the step", "is": "a minimum", "bonded_neighbours_Å": {"Co51": "9 Co at 2.39 to 2.47", "Co52": "9 Co at 2.39 to 2.47"}, "bader_charges_e": {"Co51": -0.02, "Co52": -0.02}, "moments_muB": {"cell": 114.57, "Co51": 1.8, "Co52": 1.8}, "work_function_eV": 5.11, "cell's_moment_by_method_muB": {"r²SCAN+rVV10": 114.6, "rev-vdW-DF2": 106.6, "RPBE": 107.5}, "dipole_e_Å": 0.02}, {"state": "the leaving gas", "is": "a molecule of CoCl₂", "lengths_Å": {"Co65–Cl67": 2.06}, "bonded_neighbours_Å": {"Co65": "Cl67 2.06, Cl66 2.06", "Cl67": "Co65 2.06"}, "bader_charges_e": {"Co65": 1.06, "Cl67": -0.53}, "moments_muB": {"molecule": 3.0, "Co65": 2.58, "Cl66": 0.21, "Cl67": 0.21}, "homo_lumo_gap_eV": {"r²SCAN+rVV10": 1.79}}]}, "structures": {"about": "Positions in Å of the reacting groups and the atoms that hold them, with the vacuum along +z. The minima and saddles are r²SCAN+rVV10's. The slab is periodic in its plane, so two bonded atoms may be printed a cell apart.", "the path's start": "Co51 8.64 4.95 12.06; Co52 7.37 7.14 12.06; Co54 2.46 2.85 12.22; Co58 4.95 2.77 11.93; Co59 3.64 5.04 11.93; Co62 7.38 2.82 11.98; Co63 6.06 4.93 12.20; Co65 4.23 3.87 13.73; Cl66 2.50 2.88 14.67; Cl67 7.49 5.75 13.92", "the saddle": "Co51 8.64 4.96 12.07; Co52 7.38 7.15 12.07; Co54 2.47 2.86 12.19; Co58 4.95 2.80 11.96; Co59 3.67 5.03 11.96; Co62 7.39 2.82 11.98; Co63 6.15 4.98 12.02; Co65 4.86 4.23 13.81; Cl66 3.07 3.21 14.58; Cl67 7.24 5.61 14.00", "the path's end": "Co51 8.62 4.99 11.98; Co52 7.37 7.13 11.98; Co54 2.46 2.86 12.21; Co58 4.92 2.76 11.90; Co59 3.68 5.04 11.93; Co62 7.39 2.84 12.08; Co63 6.12 4.99 12.20; Co65 4.38 3.90 13.81; Cl66 2.42 3.27 14.56; Cl67 6.62 3.90 14.23"}, "run_times": ["search for an adatom's site with the learned potential PET-OMat and D3(BJ), 2 runs (67 atoms): 204 to 237 s each on 16 vCPUs (AMD EPYC).", "r²SCAN+rVV10 relaxation, with the learned potential PET-OMat choosing the steps, 8 runs (64 to 67 atoms): 356 to 1,370 s each on 16 vCPUs (AMD EPYC, AMD EPYC 9755).", "r²SCAN+rVV10 single point, with a search for lower electronic states, 10 runs (64 to 67 atoms): 287 to 1,026 s each on 16 vCPUs (AMD EPYC, Intel Xeon).", "r²SCAN+rVV10 relaxations of a molecule in the DFT code, from several shapes and spins (3 atoms): 1,033 s on 8 vCPUs (AMD EPYC).", "search for the step's paths with the learned potential PET-OMat and D3(BJ) (67 atoms): 190 s on 16 vCPUs (Intel Xeon).", "starts for a second search with the learned potential PET-OMat and D3(BJ) (67 atoms): 126 s on 8 vCPUs (AMD EPYC).", "searches for saddles and their ends with a learned potential, and not DFT, 6 runs (67 atoms): 22 to 62 s each on one shared H100.", "single points on a second search's paths with the learned potential PET-OMat and D3(BJ) (67 atoms): 44 s on 4 vCPUs (AMD EPYC).", "r²SCAN+rVV10 search for saddles and their ends in the DFT code, with the learned potential PET-OMat choosing the steps (67 atoms): 9,172 s on 16 vCPUs (AMD EPYC).", "r²SCAN+rVV10 relaxation of a molecule in the DFT code, with the learned potential PET-MAD choosing the steps, 2 runs (3 atoms): 63 to 68 s each on 8 vCPUs (AMD EPYC).", "r²SCAN+rVV10 single point of a molecule in the DFT code, with a search for lower electronic states, 2 runs (3 atoms): 38 to 47 s each on 8 vCPUs (AMD EPYC).", "rev-vdW-DF2 single point of a molecule in the DFT code, with a search for lower electronic states (3 atoms): 35 s on 8 vCPUs (AMD EPYC).", "RPBE single point of a molecule in the DFT code, with a search for lower electronic states (3 atoms): 22 s on 8 vCPUs (AMD EPYC).", "rev-vdW-DF2 single point, with a search for lower electronic states, 2 runs (67 atoms): 196 to 218 s each on 16 vCPUs (AMD EPYC).", "RPBE single point, with a search for lower electronic states, 2 runs (67 atoms): 246 to 285 s each on 16 vCPUs (AMD EPYC).", "rev-vdW-DF2 single points on 3 structures in the DFT code, with a search for lower electronic states (67 atoms): 748 s on 16 vCPUs (AMD EPYC).", "RPBE single points on 3 structures in the DFT code, with a search for lower electronic states (67 atoms): 806 s on 16 vCPUs (AMD EPYC).", "r²SCAN+rVV10 force constants by finite differences in the DFT code, 4 runs (64 to 67 atoms): 1,971 to 3,453 s each on 16 vCPUs (AMD EPYC).", "r²SCAN+rVV10 force constants by finite differences in the DFT code (3 atoms): 157 s on 8 vCPUs (AMD EPYC).", "relaxations with a learned potential, and not DFT (67 atoms): 1 s on one shared H100.", "r²SCAN+rVV10 rough relaxation of a proposed saddle across its mode in the DFT code, with the learned potential PET-OMat choosing the steps, 7 runs (67 atoms): 287 to 945 s each on 16 vCPUs (AMD EPYC, Intel Xeon).", "r²SCAN+rVV10 rough relaxation of a proposed minimum in the DFT code, with the learned potential PET-OMat choosing the steps, 6 runs (67 atoms): 318 to 1,225 s each on 16 vCPUs (AMD EPYC, AMD EPYC 9755, Intel Xeon)."]}